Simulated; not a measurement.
{"material": "amorphous C₅₉B₄₁ at 2.167 g/cm³", "family": "covalent amorphous films", "design": {"base": "B", "second": "C", "second_percent": 59, "third": null, "third_percent": 0, "fourth": null, "fourth_percent": 0, "packing": 72}, "nominal_atomic_percent": {"B": 41.0, "C": 59.0}, "method": "One cell of this glass, which learned potentials quenched from the melt and DFT then relaxed. One cell's values scatter about the glass's. Springs hindered gas molecules from forming while it was hot, and where there is Si they also hinder any O from bonding to C or H. The density is an input. So fast a quench leaves far more dangling bonds than a real film has, and the composition may really crystallise or unmix. VASP then calculated the cells in r²SCAN+rVV10 at one k-point, without spin. A cell counts as relaxed if no force is over 0.15 eV/Å. A learned potential proposes how the ions follow a strain or a field, and directions in which it slides are pinned. That can leave one cell's modulus a fifth too high. The moduli are Voigt's averages, an upper bound. Neighbours are counted within 0.4 Å of the sum of their covalent radii but not across four-membered rings, and their means are over the atoms other than hydrogen. The mean bond length averages each kind of bond's median, and leaves out bonds to hydrogen. The formation energy is from the elements' crystals and molecules, whose runs had their own cutoff and k-meshes, with no correction. The electrons' responses are plain r²SCAN's. The spectrum is of independent electrons on a finer mesh, with the empty bands raised by HSE06's shift. The index is at 633 nm, from ε∞ in a finite field, with that spectrum's dispersion. A defect's absorption can pull a cell's index below √ε∞.", "check_against_measurements": {"summary": "Against measurements on deposited films, at their measured densities, this method's mean error, and its root-mean-square error in a change, were: Young's modulus 15% high and 31% (9 cases, and 4 with no value); index 31% high and 76% (10 cases, and 7 with no value); dielectric constant κ 4% low and 23% (13 cases, and 1 with no value). Over amorphous materials of all sorts, they were 1% high and 2% for 50 bond lengths, and 1% high and 13% for 53 coordination numbers. The index did no better than predicting no change. No formation energy or thermal conductivity was compared.", "properties": {"Young's modulus": {"bar": "missed, with an error in a change of 31%, against a bar of 22% and 143% for predicting no change", "least_change_taken_as_resolved": "37%"}, "dielectric constant κ": {"bar": "missed, with an error in a change of 23%, against a bar of 15% and 40% for predicting no change", "least_change_taken_as_resolved": "27%"}, "mean bond length": {"bar": "missed, with an error in a change of 2.7% among films, against a bar of 2% and 22% for predicting no change", "least_change_taken_as_resolved": "4%"}, "mean coordination number": {"bar": "missed, with an error in a change of 13% (15% among films), against a bar of 10% and 69% for predicting no change", "least_change_taken_as_resolved": "17%"}}, "failed": {"refractive index": "an error in a change of 76%, against a bar of 3.5% and 18% for predicting no change"}}, "atoms_in_the_cell": {"B": 42, "C": 60}, "density_g_per_cm3": 2.167, "youngs_modulus_gpa": 250.723, "mean_coordination": 3.529, "mean_bond_length_angstrom": 1.586, "formation_energy_ev_per_atom": 0.406, "pressure_gpa": -5.769, "bulk_modulus_gpa": 166.917, "shear_modulus_gpa": 100.317, "hse06_gap_between_levels_at_gamma_ev": 0.794, "failures": ["It gave no response to a field. Its ε∞ was very uneven or far too large, as a level in the gap can make it, and is left out."], "structure_from_the_learned_potential": {"cubic_cell_side_angstrom": 9.655, "positions_angstrom": {"B": [[2.251, 6.989, 0.996], [9.27, 0.903, 7.566], [8.259, 5.198, 1.987], [0.26, 1.514, 2.966], [1.208, 6.79, 6.126], [5.743, 6.243, 0.903], [2.086, 3.62, 4.314], [7.682, 3.738, 5.667], [5.575, 0.166, 5.408], [9.274, 3.27, 7.791], [3.734, 2.317, 8.796], [8.686, 5.607, 6.847], [0.935, 3.574, 2.021], [9.501, 4.816, 5.241], [5.521, 7.392, 6.24], [6.88, 7.392, 3.076], [9.043, 8.444, 9.012], [6.261, 1.968, 3.33], [5.407, 0.299, 7.565], [6.308, 3.795, 1.359], [3.476, 0.013, 8.849], [6.722, 5.526, 7.025], [5.844, 0.213, 9.172], [3.267, 2.125, 2.721], [0.558, 7.847, 0.434], [3.957, 9.146, 3.459], [1.804, 1.954, 6.616], [2.757, 0.166, 1.132], [8.727, 3.206, 3.466], [8.861, 2.826, 0.621], [4.436, 7.312, 8.227], [8.054, 1.193, 5.153], [7.876, 0.076, 2.162], [5.084, 0.116, 2.155], [9.184, 8.882, 5.37], [1.055, 1.991, 4.509], [7.527, 8.799, 7.006], [1.133, 1.504, 9.083], [3.364, 8.216, 5.868], [6.842, 3.37, 8.765], [7.809, 5.13, 9.24], [0.583, 8.865, 1.886]], "C": [[3.724, 3.836, 9.186], [4.727, 4.69, 8.654], [6.165, 4.757, 3.649], [3.602, 3.923, 4.232], [2.847, 4.699, 0.354], [3.604, 0.652, 2.373], [0.7, 2.121, 7.694], [7.34, 6.765, 4.439], [1.851, 8.133, 5.869], [1.629, 4.605, 1.1], [9.494, 6.291, 1.85], [7.525, 5.365, 3.523], [1.711, 0.824, 5.262], [6.323, 2.593, 0.34], [1.917, 8.476, 1.229], [3.349, 1.766, 6.511], [5.51, 5.294, 4.743], [1.704, 2.547, 3.023], [4.621, 6.095, 9.267], [9.425, 0.591, 1.827], [6.099, 8.829, 6.441], [3.305, 6.048, 0.308], [8.587, 7.398, 5.053], [4.092, 6.994, 6.662], [8.272, 4.363, 4.357], [8.043, 7.736, 8.081], [2.667, 1.105, 9.411], [4.049, 9.425, 5.027], [8.97, 3.621, 1.994], [4.202, 4.934, 5.06], [6.226, 1.245, 0.655], [7.94, 8.225, 2.373], [4.645, 8.839, 8.718], [3.161, 0.833, 5.496], [8.868, 4.109, 6.609], [6.441, 1.517, 4.892], [4.277, 3.249, 3.19], [1.074, 9.187, 5.394], [5.628, 2.933, 6.96], [5.61, 7.201, 2.149], [1.121, 5.954, 1.376], [8.475, 0.246, 6.369], [7.795, 6.261, 8.034], [9.449, 1.292, 0.436], [1.382, 4.61, 5.22], [4.845, 8.273, 2.535], [8.414, 3.64, 9.017], [4.575, 1.905, 7.423], [9.096, 0.366, 9.001], [5.714, 3.591, 2.876], [9.394, 6.497, 5.733], [6.478, 2.71, 5.877], [6.915, 5.206, 0.861], [5.851, 4.249, 7.738], [6.318, 6.262, 5.494], [6.467, 0.893, 2.135], [9.16, 1.9, 4.271], [9.231, 7.677, 2.067], [2.085, 5.542, 6.01], [3.486, 5.723, 6.023]]}}, "structure_relaxed_by_dft": {"cubic_cell_side_angstrom": 9.655, "positions_angstrom": {"B": [[2.246, 6.999, 0.996], [9.254, 0.918, 7.546], [8.254, 5.174, 1.985], [0.223, 1.581, 2.907], [1.215, 6.802, 6.065], [5.716, 6.221, 0.95], [2.08, 3.701, 4.199], [7.688, 3.729, 5.672], [5.582, 0.181, 5.433], [9.244, 3.252, 7.807], [3.744, 2.347, 8.829], [8.727, 5.623, 6.859], [0.964, 3.574, 1.981], [9.477, 4.798, 5.275], [5.525, 7.396, 6.238], [6.918, 7.395, 3.058], [9.146, 8.411, 8.971], [6.275, 1.962, 3.347], [5.384, 0.276, 7.563], [6.294, 3.755, 1.357], [3.369, 0.045, 8.9], [6.762, 5.48, 6.994], [5.778, 0.257, 9.155], [3.283, 2.103, 2.734], [0.627, 7.853, 0.405], [3.908, 9.13, 3.502], [1.82, 1.873, 6.681], [2.79, 0.18, 1.162], [8.745, 3.187, 3.468], [8.872, 2.835, 0.622], [4.426, 7.341, 8.209], [8.079, 1.179, 5.133], [7.882, 0.087, 2.162], [5.12, 0.056, 2.372], [9.187, 8.869, 5.373], [1.059, 1.928, 4.402], [7.538, 8.816, 7.022], [1.134, 1.573, 9.134], [3.371, 8.246, 5.91], [6.805, 3.341, 8.738], [7.752, 5.11, 9.225], [0.58, 8.883, 1.84]], "C": [[3.759, 3.874, 9.205], [4.75, 4.723, 8.658], [6.174, 4.746, 3.632], [3.591, 3.963, 4.15], [2.879, 4.728, 0.371], [3.645, 0.624, 2.397], [0.696, 2.102, 7.714], [7.347, 6.765, 4.424], [1.846, 8.16, 5.855], [1.63, 4.584, 1.064], [9.443, 6.251, 1.761], [7.537, 5.347, 3.504], [1.706, 0.886, 5.308], [6.297, 2.574, 0.327], [1.932, 8.516, 1.24], [3.365, 1.762, 6.58], [5.512, 5.293, 4.723], [1.72, 2.528, 2.995], [4.651, 6.146, 9.268], [9.412, 0.612, 1.818], [6.12, 8.813, 6.447], [3.317, 6.093, 0.329], [8.59, 7.409, 5.037], [4.087, 6.999, 6.648], [8.265, 4.341, 4.348], [8.119, 7.739, 8.063], [2.648, 1.201, 9.466], [4.06, 9.45, 5.082], [8.972, 3.603, 1.995], [4.202, 4.945, 5.039], [6.212, 1.241, 0.662], [7.969, 8.224, 2.365], [4.53, 8.882, 8.667], [3.178, 0.857, 5.55], [8.847, 4.114, 6.645], [6.464, 1.515, 4.904], [4.275, 3.257, 3.157], [1.07, 9.21, 5.396], [5.664, 2.913, 6.997], [5.557, 7.19, 2.221], [1.092, 5.937, 1.323], [8.488, 0.241, 6.367], [7.856, 6.244, 8.036], [9.435, 1.249, 0.422], [1.359, 4.589, 5.172], [4.711, 8.144, 2.695], [8.365, 3.587, 9.014], [4.607, 1.893, 7.467], [9.1, 0.332, 8.976], [5.731, 3.56, 2.877], [9.386, 6.497, 5.716], [6.51, 2.698, 5.91], [6.894, 5.184, 0.883], [5.85, 4.279, 7.736], [6.333, 6.255, 5.486], [6.448, 0.856, 2.147], [9.175, 1.891, 4.266], [9.202, 7.667, 1.943], [2.093, 5.548, 5.958], [3.489, 5.711, 6.002]]}}, "run_times": ["melt and quenches on learned NEPs in LAMMPS, and an anneal on PET-MAD-S 1.6, 6 runs (98 to 102 atoms): 4,723 to 5,412 s each on 4 vCPUs (AMD EPYC).", "r²SCAN+rVV10 relaxation in VASP, 6 runs (98 to 102 atoms): 509 to 1,732 s each on 16 vCPUs (AMD EPYC, Intel Xeon).", "r²SCAN response to a field in VASP, 3 runs (98 to 102 atoms): 1,133 to 1,661 s each on 16 vCPUs (AMD EPYC, Intel Xeon).", "r²SCAN+rVV10 force constants in VASP (98 atoms): 579 s on 16 vCPUs (AMD EPYC).", "r²SCAN+rVV10 elastic constants in VASP, 6 runs (98 to 102 atoms): 731 to 1,319 s each on 16 vCPUs (AMD EPYC, Intel Xeon).", "HSE06 levels in VASP, 4 runs (98 to 102 atoms): 34 to 91 s each on 16 vCPUs (AMD EPYC, Intel Xeon).", "r²SCAN optical spectrum in VASP, 4 runs (98 to 102 atoms): 212 to 315 s each on 16 vCPUs (AMD EPYC).", "r²SCAN+rVV10 force constants in VASP, with no result, 2 runs: 386 to 738 s each on 16 vCPUs (AMD EPYC).", "r²SCAN response to a field in VASP, with no result: 3,418 s on 16 vCPUs (AMD EPYC)."]}